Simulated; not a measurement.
{"formula": "Y5Se5S2", "space_group": "C2/m", "property": "orbital make-up of the electronic states", "method": {"name": "r²SCAN+rVV10, with Löwdin's projections of the states", "program": "our DFT code", "known_error": "In our tests on 61 crystals, our DFT code and VASP agreed within 0.05 eV on a centre and 1 point on a share nine times in ten, but another choice of orbitals often changes a share by 10 to 60% of itself, and typically moves a centre by 0.1 eV, or by 0.3 for an early metal's d and 0.7 for a metal's p."}, "notes": ["Our DFT code projects the states on free atoms' orbitals, made orthogonal by Löwdin's method, and our own script averages over energy, so counts and shares are approximate.", "A shell's centre is the mean energy of the middle 80% of its filled states, over all its element's atoms, and its marks are the means around their 10% and 90% points. Its count includes its share of the bonds, so a formally empty shell has one too.", "Energies are from the Fermi level, and states are counted down to −17 eV. A shell may have gaps between its marks, so its centre is a mean and needn't be a level. Weight in a distant band can pull a mark far out, and the centre too.", "Densities of states are of both spins, and are converged to about 5%, except beside narrow peaks and in dips. Those at the Fermi level are averaged over about 0.1 eV, so beside a steep edge they take in its tail.", "The rest of the states lies in shells that aren't named, such as most elements' outer s, or in no orbital, as between the atoms. Most metals' empty p shells aren't projected on, so their neighbours' counts and shares take in part of that weight.", "The d shell of Y is wide enough to take in part of the neighbours' states, so its weight in the filled states and at the Fermi level can be too high.", "These states are calculated without spin–orbit coupling, which would split Se 4p."], "structure": {"cell": {"a": 13.186, "b": 3.935, "c": 11.872, "beta": 105.42}, "sites": [["Y", "2a", 0, 0, 0], ["Y", "4i", 0.1103, 0, 0.4145], ["Y", "4i", 0.3098, 0, 0.1919], ["Se", "2d", 0, 0.5, 0.5], ["Se", "4i", 0.2561, 0, 0.6476], ["Se", "4i", 0.3389, 0, 0.9478], ["S", "4i", 0.0402, 0, 0.7882]], "relaxed_in": "r²SCAN+rVV10", "starting_structure": "a calculated one from the Alexandria database"}, "values": {"filled_shells": {"Y 4d": {"electrons_per_atom": 1.8, "centre_eV": null, "lower_mark_eV": null, "upper_mark_eV": -1.8}, "Se 4p": {"electrons_per_atom": 4.7, "centre_eV": -4.33, "lower_mark_eV": -5.8, "upper_mark_eV": -2.9}, "S 3p": {"electrons_per_atom": 4.8, "centre_eV": -4.41, "lower_mark_eV": -5.7, "upper_mark_eV": -3.2}}, "states_at_the_fermi_level_per_eV_per_atom": 0.13, "mean_states_per_eV_per_atom_in_ranges_from_the_fermi_level": {"−1.5 to 0 eV": 0.056, "−0.3 to 0 eV": 0.12, "0 to 0.3 eV": 0.24, "0 to 1.5 eV": 0.59}, "shares_at_the_fermi_level_percent": {"Y 4d": 84, "Se 4p": 8, "S 3p": 2, "the rest": 6}, "states_at_the_fermi_level_per_eV_per_atom_of_its_element": {"Y 4d": 0.26, "Se 4p": 0.027, "S 3p": 0.015}}, "ground_state": {"method": "r²SCAN+rVV10", "program": "our DFT code", "energy_above_hull_meV_per_atom": 0, "magnetic_order": "none"}, "notes_on_the_results": {"notes": ["Part of Y 4d lies far down, among the s bands, which pull its lower mark down to −12.7 eV, and can pull its centre too, which comes out at −5.11 eV, so neither is given as a value.", "Within 1.5 eV of the Fermi level the density of states, per eV and atom and averaged over about 0.1 eV, is highest (1.07) at +1.45 eV. Unaveraged, it is under 0.002, as in a gap or a very light band, from about −2.08 to −1.03 eV."]}, "run_times": {"this_property": ["Our DFT code, r²SCAN+rVV10 single point with density of states (12 atoms, 300 k-points, 1,944-point k-mesh for the density of states): 84 s on 16 vCPUs (AMD EPYC)."]}}